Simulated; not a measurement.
{"formula": "AgScCr2O8·2H2O", "space_group": "P-1", "property": "Seebeck coefficient against doping and temperature", "of": {"carriers": "holes"}, "method": {"name": "Boltzmann equation at a constant relaxation time, on HSE06's bands with spin–orbit coupling, as our own script fitted them to its levels and r²SCAN's", "program": "The DFT code and BoltzTraP2 26.3.1", "known_error": "In our only tests with gaps over 1 eV in r²SCAN, on three oxides and TiCoSb, whose gaps reach 2.2 eV, it fell short of all 14 measured coefficients, typically by a third."}, "notes": ["BoltzTraP2 interpolated the bands from 205 k-points that symmetry leaves distinct, and misses further points near the edges by about 1 meV.", "Each mass is that of one parabolic band with as many holes and the same conductivity or Seebeck coefficient.", "The values without an axis are for grains of all orientations side by side. In so low a symmetry the axes are the conductivity's principal ones, which are found anew at each doping and temperature.", "While one sign of carrier conducts, the coefficient depends on how the relaxation time changes with energy, and not on its length. The second set of values has scattering in proportion to the density of states, which in doped crystals missed measurements by more, nearly always falling short, and sometimes had the wrong sign.", "The highest power factor is sought among the dopings of 10¹⁷ to 10²¹ per cm³ that give the coefficient the carriers' own sign, and leave the Fermi level within 0.5 eV of the gap.", "Doping only moves the Fermi level in the static crystal's bands, which is crude at 10²¹ per cm³. Phonon drag and polarons are left out, and whether the crystal can be so doped or so heated isn't calculated.", "The remaining notes are on the crystal's structure and ground state.", "The gap in r²SCAN is typically 20 to 30% too narrow, by our tests."], "caution": "Some of these results are doubtful; see the notes after them.", "values": {"net_doping_per_cm3": [1e+18, 1e+19, 1e+20, 1e+21], "seebeck_coefficient_microvolt_per_K": {"300 K": [713, 515, 319, 136], "600 K": [766, 568, 369, 167], "900 K": [778, 580, 381, 176]}, "seebeck_coefficient_with_scattering_by_density_of_states_microvolt_per_K": {"300 K": [626, 428, 232, 48], "600 K": [714, 515, 317, 116], "900 K": [743, 545, 346, 142]}, "seebeck_coefficient_by_axis_microvolt_per_K": {"best conducting": {"300 K": [727, 529, 333, 147], "600 K": [773, 574, 375, 172], "900 K": [782, 584, 385, 179]}, "second": {"300 K": [691, 493, 297, 113], "600 K": [753, 554, 356, 153], "900 K": [769, 571, 372, 167]}, "third": {"300 K": [697, 499, 304, 125], "600 K": [760, 561, 363, 161], "900 K": [775, 576, 377, 172]}}, "conductivity_over_relaxation_time_1e18_per_ohm_m_s": {"300 K": [0.0026, 0.026, 0.25, 1.9], "600 K": [0.0011, 0.011, 0.11, 0.94], "900 K": [0.00071, 0.0071, 0.07, 0.61]}, "conductivity_over_relaxation_time_by_axis_1e18_per_ohm_m_s": {"best conducting": {"300 K": [0.0047, 0.046, 0.45, 3.6], "600 K": [0.0022, 0.021, 0.21, 1.8], "900 K": [0.0014, 0.014, 0.14, 1.2]}, "second": {"300 K": [0.0021, 0.021, 0.2, 1.3], "600 K": [0.00077, 0.0077, 0.075, 0.61], "900 K": [0.00046, 0.0046, 0.045, 0.39]}, "third": {"300 K": [0.0012, 0.011, 0.11, 0.75], "600 K": [0.00045, 0.0045, 0.044, 0.37], "900 K": [0.00028, 0.0028, 0.027, 0.24]}}, "fermi_level_below_the_valence_band_top_eV": {"300 K": [-0.16, -0.1, -0.04, 0.03], "600 K": [-0.39, -0.27, -0.15, -0.02], "900 K": [-0.62, -0.45, -0.27, -0.08]}, "conductivity_mass_in_electron_masses": {"300 K": [11, 11, 11, 15], "600 K": [25, 25, 26, 30], "900 K": [40, 40, 40, 46]}, "seebeck_mass_in_electron_masses": {"300 K": [5.5, 5.5, 5.5, 5.3], "600 K": [4.1, 4.1, 4.1, 3.6], "900 K": [3.0, 3.0, 3.0, 2.6]}, "highest_power_factor_over_relaxation_time_1e10_W_per_m_K2_s": {"300 K": 3.9, "600 K": 2.7, "900 K": 2.0}, "doping_at_that_power_factor_per_cm3": {"300 K": 5e+20, "600 K": 7e+20, "900 K": 7e+20}, "seebeck_coefficient_at_that_power_factor_microvolt_per_K": {"300 K": 186, "600 K": 205, "900 K": 204}, "gap_of_these_bands_eV": 2.81}, "structure": {"cell": {"a": 5.585, "b": 6.04, "c": 7.32, "alpha": 110.95, "beta": 90.16, "gamma": 117.43}, "sites": [["Ag", "1a", 0, 0, 0], ["Sc", "1b", 0, 0, 0.5], ["Cr", "2i", 0.3647, 0.7627, 0.1825], ["O", "2i", 0.1744, 0.9201, 0.2474], ["O", "2i", 0.2196, 0.4201, 0.5613], ["O", "2i", 0.2153, 0.4786, 0.2118], ["O", "2i", 0.319, 0.0367, 0.6759], ["O", "2i", 0.3883, 0.7025, 0.9539], ["H", "2i", 0.2415, 0.493, 0.459], ["H", "2i", 0.2938, 0.5633, 0.697]], "relaxed_in": "r²SCAN", "starting_structure": "a measured one from the Crystallography Open Database"}, "ground_state": {"method": "r²SCAN", "program": "dft", "energy_above_hull_meV_per_atom": 0, "magnetic_order": "none"}, "notes_on_the_results": {"notes": ["The holes are so heavy that they may hop rather than move in bands, which the calculation assumes.", "The bands are r²SCAN's, corrected by a fit to HSE06's own levels at 44 k-points. Near the edges the fit misses a point that is left out of it by about 3 meV, on average.", "The bands have a gap of 2.81 eV, against a gap of 1.68 eV in r²SCAN with spin–orbit coupling.", "Within 0.3 eV of their top, the valence bands have maxima at the zone-boundary point k = (0.5, −0.5, 0.5) (one valley). Here k is in the reciprocal axes of the conventional cell. Valleys with a barrier of under 15 meV between them count as one."]}, "run_times": {"this_property": ["r²SCAN+SOC single point with band energies, 5 runs (18 atoms, 48 k-points): from 9 s (bands at 11 k-points) to 29 s (bands at 106 k-points) on 16 vCPUs, summing to 93 s.", "Gaussian-process model of a hybrid's correction to the bands, 3 runs: 2 s each on 4 vCPUs (AMD EPYC), summing to 6 s.", "HSE06+SOC single point with band energies, 2 runs (18 atoms, 3×3×3 k-mesh, light settings): 84 s (bands at 18 k-points) and 1.7 min (bands at 12 k-points) on 16 vCPUs.", "BoltzTraP2, band interpolation and Boltzmann transport (18 atoms, 7 bands, 205 irreducible k-points): 7 s on 4 vCPUs (AMD EPYC).", "BoltzTraP2, band interpolation and search for valleys (18 atoms, 7 bands, 205 irreducible k-points): 3 s on 4 vCPUs (AMD EPYC).", "Together these used 75 vCPU-minutes."]}}